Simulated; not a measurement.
{"formula": "Ba3Sr12In", "space_group": "P4/mmm", "property": "magnetic ground state among collinear orders", "method": {"name": "r²SCAN", "program": "dft", "known_error": "On metals with no moment on V to Ni or in an f shell in our tests, it told rightly whether a magnet has a net moment or is an antiferromagnet in 4 of 7, gave moments to 7 of 18 that have no magnetic order, and made weak magnets' moments several times too large. Its competing phases and elements may have used any of our builds. Put on one zero, their energies agreed within 0.13 meV per atom in nine of ten, but about one magnetic run in fifty ended in another state."}, "notes": ["The moments are spins alone, and a site's is that within a sphere whose radius is about 0.4 of its atom's shortest bond.", "A label such as Sr2 counts that element's sites, in the structure's order."], "caution": "Some of these results are doubtful; see the notes after them.", "structure": {"cell": {"a": 5.864, "c": 25.166}, "sites": [["Ba", "1a", 0, 0, 0], ["Ba", "2g", 0, 0, 0.2684], ["Sr", "1c", 0.5, 0.5, 0], ["Sr", "1d", 0.5, 0.5, 0.5], ["Sr", "2h", 0.5, 0.5, 0.273], ["Sr", "4i", 0, 0.5, 0.1353], ["Sr", "4i", 0, 0.5, 0.404], ["In", "1b", 0, 0, 0.5]], "relaxed_in": "r²SCAN", "starting_structure": "a calculated one from the Alexandria database"}, "values": {"magnetic_order": "antiferromagnetic", "kind_of_order_is_decided_in_this_method": true, "net_moment_μB_per_formula_unit": 0.0, "site_moments_μB": {"Sr2": [0.04, -0.04], "Sr3": [0.04, -0.04], "In": [0.19, -0.19]}}, "ground_state": {"method": "r²SCAN", "program": "dft", "energy_above_hull_meV_per_atom": 41}, "notes_on_the_results": {"notes": ["By their coarse meshes of k-points, the list's energies can be several meV off.", "DFT often gives a metal weak moments that the real one lacks, so this one's may not be real.", "This is the lowest state found from seven collinear starts. The list's distances and energies, per In, are from rougher runs with fewer k-points, on the structure relaxed from parallel spins. With the two compared states relaxed and with the full k-points, this state lies 182 meV per In below parallel spins. The list leaves out further states, from +118 up."]}}